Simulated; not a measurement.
{"formula": "Rb2AgYF6", "space_group": "P2_1/c", "property": "electric field gradients and quadrupole couplings", "method": {"name": "r²SCAN", "program": "dft", "known_error": "In our tests on 74 crystals, 83 quadrupole couplings of various elements lay typically 10% from the measured ones, and within 25% four times in five, though small ones can be far off."}, "notes": ["The gradients are for atoms at rest. Vzz is the tensor's principal value of largest size. A coupling is the size of eQVzz/h, for the isotope's tabulated quadrupole moment Q (Stone, IAEA, INDC(NDS)-0833, 2021). A site's number counts its element's sites in the structure's order.", "The remaining notes are on the crystal's structure and ground state.", "r²SCAN puts Cu's and Ag's filled d levels too high, so such a compound's gap is typically 1 to 2 eV too narrow, and can close."], "caution": "Some of these results are doubtful; see the notes after them.", "values": {"sites": {"Rb": {"Vzz_1e21_V_per_m2": -2.31, "asymmetry": 0.67, "Vzz_axis": "at 37° to its shortest bond (to F)", "isotope": "87Rb", "quadrupole_coupling_size_MHz": 7.45, "highest_NQR_line_MHz": 4.0}, "Ag": {"Vzz_1e21_V_per_m2": -0.77, "asymmetry": 0.96}, "Y": {"Vzz_1e21_V_per_m2": 0.64, "asymmetry": 0.34}, "F1": {"Vzz_1e21_V_per_m2": 2.45, "asymmetry": 0.17}, "F2": {"Vzz_1e21_V_per_m2": 2.4, "asymmetry": 0.17}, "F3": {"Vzz_1e21_V_per_m2": 2.6, "asymmetry": 0.02}}}, "structure": {"cell": {"a": 6.391, "b": 6.427, "c": 11.026, "beta": 125.18}, "sites": [["Rb", "4e", 0.2419, 0.0332, 0.7491], ["Ag", "2a", 0, 0, 0], ["Y", "2d", 0.5, 0, 0.5], ["F", "4e", 0.1968, 0.199, 0.4664], ["F", "4e", 0.2658, 0.7301, 0.462], ["F", "4e", 0.3338, 0.02, 0.2649]], "relaxed_in": "r²SCAN", "starting_structure": "a calculated one from the Open Quantum Materials Database"}, "ground_state": {"method": "r²SCAN", "program": "dft", "energy_above_hull_meV_per_atom": 39, "magnetic_order": "none"}, "notes_on_the_results": {"notes": ["Where the asymmetry is near 1, Vzz's sign and axis say little."]}, "run_times": {"this_property": ["r²SCAN single point with electric field gradients (20 atoms, 96 k-points): 10 s on 16 vCPUs (Intel Xeon)."]}}